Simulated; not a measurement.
{"formula": "TiMn6Sn6", "space_group": "P6/mmm", "property": "Mössbauer parameters", "of": {"nucleus": "119Sn"}, "method": {"name": "r²SCAN", "program": "dft", "known_error": "In our tests its isomer shifts missed 27 measured ones by 0.12 mm/s on average, and its splittings were typically a quarter off, and too large for tin(II)."}, "notes": ["The parameters are for atoms at rest. Velocities are for the γ ray of 23.87 keV. The splitting has the sign of eQVzz, for the excited level's tabulated quadrupole moment Q of −132 mb (Stone, IAEA, INDC(NDS)-0833, 2021). A site's number counts its element's sites in the structure's order.", "The hyperfine field rests on the calculated magnetic order, leaves out its orbital and dipolar parts, and isn't given as a value. At Sb in Pd₂MnSb it was 15% too large (Phys. Rev. C 13, OSTI 7362589).", "The isomer shift is against CaSnO₃ or SnO₂, from the density at the nucleus by a straight line that is fitted to the measured shifts of 27 sites. How well it ranks similar crystals hasn't been tested.", "Spin–orbit coupling is left out, which can move the gradients at and beside Sn. In our tests it moved some heavy elements' by next to nothing, and Bi's in Bi₂Se₃ by over half.", "The gradients are those of the magnetic state, whose order, uneven filling of the orbitals or slight distortion can give a site a gradient or an asymmetry that the structure's symmetry forbids.", "The remaining notes are on the crystal's structure and ground state.", "r²SCAN puts grey tin, the reference for Sn, about 0.1 eV per atom too far below white tin, the metal (against the real difference in Mehl et al., arXiv:2010.07168). So a metal's formation energy can be about 0.1 eV too high for each Sn atom, as our fit to measured intermetallics also finds, with a wide scatter. That changes its energy above the hull only where elemental Sn is a competing phase.", "r²SCAN can give a metal moments that are too large, or that the real one lacks, and can choose the wrong order.", "r²SCAN's large moments on Mn made several metals' volumes over 5% too large in our tests."], "caution": "The crystal's structure or ground state is in some doubt; see the notes after the results.", "structure": {"cell": {"a": 5.522, "c": 9.112}, "sites": [["Ti", "1a", 0, 0, 0], ["Mn", "6i", 0.5, 0, 0.2456], ["Sn", "2c", "1/3", "2/3", 0], ["Sn", "2d", "1/3", "2/3", 0.5], ["Sn", "2e", 0, 0, 0.3201]], "relaxed_in": "r²SCAN", "starting_structure": "a guess, made by putting other elements into another crystal's structure, and relaxing or resizing it with learned potentials"}, "values": {"sites": {"Sn1": {"isomer_shift_mm_per_s": 1.66, "quadrupole_splitting_mm_per_s": 1.12, "Vzz_1e21_V_per_m2": -13.5, "asymmetry": 0, "Vzz_axis": "along c", "contact_hyperfine_field_T": null}, "Sn2": {"isomer_shift_mm_per_s": 1.97, "quadrupole_splitting_mm_per_s": 1.52, "Vzz_1e21_V_per_m2": -18.3, "asymmetry": 0, "Vzz_axis": "along c", "contact_hyperfine_field_T": null}, "Sn3": {"isomer_shift_mm_per_s": 1.89, "quadrupole_splitting_mm_per_s": -0.46, "Vzz_1e21_V_per_m2": 5.5, "asymmetry": 0, "Vzz_axis": "along c (towards a neighbouring Ti)", "contact_hyperfine_field_T": null}}, "mean_isomer_shift_mm_per_s": 1.84}, "ground_state": {"method": "r²SCAN", "program": "dft", "energy_above_hull_meV_per_atom": 44, "magnetic_order": "antiferromagnetic", "kind_of_order_is_decided_in_this_method": false}, "notes_on_the_results": {"notes": ["At Sn1 the calculation gives a contact hyperfine field of zero.", "At Sn2 the calculation gives a contact hyperfine field of size 28.0 T.", "At Sn3 the calculation gives a contact hyperfine field of size 23.5 T.", "By Löwdin's projections, Sn1's valence shell holds 1.46 s and 3.26 p electrons, of which the p orbital along the axis of Vzz holds 1.20 electrons, and the two across it 1.03 each on average; Sn2's valence shell holds 1.53 s and 2.90 p electrons, of which the p orbital along the axis of Vzz holds 1.17 electrons, and the two across it 0.87 each on average; Sn3's valence shell holds 1.55 s and 3.10 p electrons, of which the p orbital along the axis of Vzz holds 0.98 electrons, and the two across it 1.06 each on average. These counts move charge from anions to cations, so they compare only between sites with like neighbours, and to about 0.03 electron. In our tests such counts followed large changes of a gradient, but not always those of about 10%. In a few test crystals an s electron was worth about +3.6 mm/s of shift, and a p electron −0.4.", "The remaining notes are on the crystal's structure and ground state.", "The magnetic order is undecided, since the lowest states are too close to rank with confidence."]}, "run_times": {"this_property": ["r²SCAN single point with electric field gradients, 2 runs (26 atoms, spin-polarised): 65 s (300 k-points) and 74 s (192 k-points) on 16 vCPUs.", "r²SCAN single point (26 atoms, 243 k-points, spin-polarised): 81 s on 16 vCPUs (AMD EPYC).", "Together these used 59 vCPU-minutes."]}}